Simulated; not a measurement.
{"formula": "TiRhCuGa", "space_group": "F-43m", "property": "plasma frequency and Fermi velocity", "method": {"name": "r²SCAN", "program": "The DFT code and BoltzTraP2 26.3.1", "known_error": "In our tests on 28 metals, its plasma frequencies missed the measured ones by 13% in the median and were mostly too high, most of all in the magnets Fe and FeSn, at 1.7 and 2.6 times the measured."}, "notes": ["BoltzTraP2 interpolated the bands from 120 irreducible k-points. The sums over the Fermi surface are at 300 K, without spin–orbit coupling. The plasma frequency is Drude's, unscreened. All electrons are taken to have one mean free path λ, which isn't calculated. Correlations that make electrons heavier are left out."], "structure": {"cell": {"a": 6.043}, "sites": [["Ti", "4a", 0, 0, 0], ["Rh", "4c", 0.25, 0.25, 0.25], ["Cu", "4d", 0.75, 0.75, 0.75], ["Ga", "4b", 0.5, 0.5, 0.5]], "relaxed_in": "r²SCAN", "starting_structure": "a calculated one from the Open Quantum Materials Database"}, "values": {"plasma_frequency_eV": 3.93, "rms_fermi_velocity_1e5_m_per_s": 3.31, "resistivity_times_mean_free_path_1e-16_ohm_m2": 10.7}, "ground_state": {"method": "r²SCAN", "program": "dft", "energy_above_hull_meV_per_atom": 60, "magnetic_order": "none"}, "notes_on_the_results": {"notes": ["On their own k-mesh, these sums have 0.74 states per eV and atom at the Fermi level."]}, "run_times": {"this_property": ["r²SCAN single point with band energies, 3 runs (4 atoms, 9×9×9 k-mesh): from 12 s (bands at 56 k-points) to 30 s (bands at 320 k-points) on 4 vCPUs (Intel Xeon), summing to 57 s.", "BoltzTraP2, band interpolation and Boltzmann transport, 2 runs (4 atoms, 4 bands): 5 s (56 irreducible k-points) and 5 s (120 irreducible k-points) on 4 vCPUs (Intel Xeon).", "Together these used 4.5 vCPU-minutes."]}}